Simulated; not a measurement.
{"formula": "ZnB12O14(OH)10", "space_group": "P2_1/c", "property": "a calculation that gave no result", "of": "a U for most anions' p and metals' d shells, and the gap", "method": {"name": "ACBN0, starting from the crystal as relaxed in r²SCAN+rVV10", "program": "Octopus 16.4", "in_general": "ACBN0 gives most anions' p shells and most metals' filled or filling d shells a U, from their Hartree–Fock energy, self-consistently in PBEsol without spin–orbit coupling. Its orbitals aren't orthogonalised, which can change gaps by 1 eV. A magnet starts from its ground state's order, and its orbitals' states aren't searched. On 67 crystals, four magnetic, our tests missed measured gaps by 0.5 eV on average, and by up to 2.4. Our own scripts read the gaps from them."}, "notes": ["Its times may leave out other runs that it had begun."], "structure": {"cell": {"a": 11.416, "b": 8.519, "c": 8.615, "beta": 102.65}, "sites": [["Zn", "2a", 0, 0, 0], ["H", "4e", 0.1827, 0.117, 0.3492], ["H", "4e", 0.2093, 0.6421, 0.5066], ["H", "4e", 0.2659, 0.5925, 0.0693], ["H", "4e", 0.3235, 0.2252, 0.7043], ["H", "4e", 0.41, 0.0988, 0.9317], ["B", "4e", 0.0201, 0.247, 0.7511], ["B", "4e", 0.0861, 0.5184, 0.2037], ["B", "4e", 0.1471, 0.2039, 0.557], ["B", "4e", 0.2825, 0.0396, 0.14], ["B", "4e", 0.3512, 0.6011, 0.897], ["B", "4e", 0.4745, 0.5987, 0.7077], ["O", "4e", 0.0106, 0.0775, 0.7678], ["O", "4e", 0.0495, 0.2133, 0.1], ["O", "4e", 0.0842, 0.6762, 0.222], ["O", "4e", 0.1309, 0.202, 0.3812], ["O", "4e", 0.1606, 0.455, 0.116], ["O", "4e", 0.1864, 0.5353, 0.5252], ["O", "4e", 0.2653, 0.2142, 0.1194], ["O", "4e", 0.2751, 0.0033, 0.3042], ["O", "4e", 0.3293, 0.6539, 0.0373], ["O", "4e", 0.3985, 0.0006, 0.1103], ["O", "4e", 0.4196, 0.1422, 0.8295], ["O", "4e", 0.4514, 0.8464, 0.3483]], "relaxed_in": "r²SCAN+rVV10", "starting_structure": "a measured one from the Crystallography Open Database"}, "notes_on_the_results": {"notes": ["The calculation was stopped at our limit on time or memory, which doesn't show that ACBN0 fails here."]}, "run_times": {"this_calculation": ["Octopus, PBEsol ACBN0 self-consistent DFT+U ground state, unfinished (94 atoms, 2×2×2 k-mesh, 50×52×68 real-space grid): 5.8 h on 32 vCPUs (Intel Xeon)."]}}